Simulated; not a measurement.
{"formula": "PoO(SeO3)", "space_group": "Ima2", "property": "Bader charges", "method": {"name": "r²SCAN, with Bader's analysis of the density", "program": "our DFT code", "known_error": "In our tests on over 100 crystals, our DFT code's and VASP's mean charges of an element differed by 0.01 e in the median, and by about 0.3 e at most, in perchlorates, where our DFT code's match a calculation with all the electrons."}, "notes": ["A Bader charge is not an oxidation state: in a salt it's usually smaller, and in an alloy it also counts how the atoms share the space.", "Our own script averages the atoms' charges, and gives any maximum of the density on a bond between two like atoms of a non-metal or metalloid to those atoms.", "The values leave out spin–orbit coupling.", "The remaining notes are on the crystal's structure and ground state.", "Rough estimates, from structures that learned potentials relaxed, put some other structures of this formula higher, and DFT didn't calculate them.", "Nearly all the compounds of Po from which the hull is built are copies of like elements' compounds, so a missing competing phase is likelier than usual.", "Without spin–orbit coupling, the gap in r²SCAN of a compound of Pb, Bi or Po can be far wider than the real one, as it is in PbTe and Bi₂Te₃.", "With spin–orbit coupling a gap in r²SCAN is usually too narrow, so it needn't be nearer the real one than the gap without."], "structure": {"cell": {"a": 6.96, "b": 12.846, "c": 4.199}, "sites": [["Po", "4b", 0.25, 0.1346, 0], ["Se", "4b", 0.25, 0.6293, 0.2281], ["O", "4b", 0.25, 0.1985, 0.5466], ["O", "4b", 0.25, 0.5022, 0.1263], ["O", "8c", 0.0682, 0.6347, 0.5061]], "relaxed_in": "r²SCAN", "starting_structure": "a guess, made by putting other elements into another crystal's structure, with its cell estimated from like compounds, by learned potentials and a fit to DFT's volumes"}, "values": {"mean_charges_e": {"Po": 2.54, "Se": 2.1, "O": -1.16}, "mean_basin_volumes_Å3": {"Po": 16.8, "Se": 15.4, "O": 15.4}}, "ground_state": {"method": "r²SCAN", "program": "our DFT code", "energy_above_hull_meV_per_atom": 0, "magnetic_order": "none"}, "run_times": {"this_property": ["Our DFT code, r²SCAN single point with Bader charges (12 atoms, 243 k-points): 41 s on 4 vCPUs (Intel Xeon)."]}}